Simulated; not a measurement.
{"formula": "SrHF", "space_group": "P4/nmm", "property": "effective masses", "method": {"name": "r²SCAN without spin–orbit coupling or phonons, as the bare bands' conductivity masses, averaged over each edge's carriers at 300 K", "program": "The DFT code and BoltzTraP2 26.3.1", "known_error": "In our tests against HSE06 with spin–orbit coupling, r²SCAN's mean masses were 8% off for the electrons of 12 semiconductors and 13% off for the holes of nine, which were mostly too light."}, "notes": ["A carrier's mass is the harmonic mean over directions.", "The distance to the next band is the least at one k-point, among the states within 0.1 eV of the edge.", "The remaining notes are on the crystal's structure and ground state.", "The gap in r²SCAN is typically 20 to 30% too narrow, by our tests."], "structure": {"origin_choice": 2, "cell": {"a": 4.118, "c": 5.818}, "sites": [["Sr", "2c", 0.25, 0.25, 0.2546], ["H", "2a", 0.75, 0.25, 0], ["F", "2b", 0.75, 0.25, 0.5]], "relaxed_in": "r²SCAN", "starting_structure": "a calculated one, made by putting other elements into a structure from the Materials Project or the Crystallography Open Database and relaxing it with the learned potential PET-OMat"}, "values": {"electron_mass_mₑ": 0.7, "electron_masses_by_direction_mₑ": {"in the ab plane": 0.69, "along c": 0.7}, "electron_density_of_states_mass_mₑ": 0.68, "effective_density_of_conduction_states_at_300_K_per_cm3": 1.4e+19, "conduction_bottom_at": "Z", "distance_to_the_next_conduction_band_eV": 2.63, "hole_mass_mₑ": 1.2, "hole_masses_by_direction_mₑ": {"in the ab plane": 1.1, "along c": 1.4}, "hole_density_of_states_mass_mₑ": 1.1, "effective_density_of_valence_states_at_300_K_per_cm3": 3.1e+19, "valence_top_at": "Z", "distance_to_the_next_valence_band_eV": 2.12}, "ground_state": {"method": "r²SCAN", "program": "dft", "energy_above_hull_meV_per_atom": 15, "magnetic_order": "none"}, "run_times": {"this_property": ["r²SCAN single point with band energies, 5 runs (6 atoms, 96 k-points): from 4 s (bands at 183 k-points) to 10 s (bands at 320 k-points) on 4 vCPUs, summing to 36 s.", "BoltzTraP2, band interpolation and Boltzmann transport (6 atoms, 3 bands, 361 irreducible k-points): 5 s on 4 vCPUs (Intel Xeon).", "Together these used 2.7 vCPU-minutes."]}}